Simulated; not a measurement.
{"formula": "TlInSe2", "space_group": "I4/mcm", "property": "relaxed structure and ground state", "method": {"name": "RPBE", "program": "dft", "in_general": "The crystal is relaxed with density functional theory in a plane-wave PAW code, using RPBE, a GGA functional, with spin. DFT starts from a learned potential's guess (PET-MAD or PET-OMat) where that lies near the starting structure, and from the starting structure too where the guess goes far. A few collinear magnetic orders are tried wherever a moment survives, and the relaxation keeps the starting symmetry unless such an order lowers it. All this is at 0 K, for perfectly ordered crystals, without zero-point energy, spin–orbit coupling, a Hubbard U or long-range dispersion forces.", "caveats": ["Spin–orbit coupling, which is left out, may narrow or close this gap. In our tests on 202 insulators with thallium, pooled over methods from PBE and r²SCAN to hybrids and G₀W₀, it took 0.15 eV off the gap in the median, and up to 1.0."]}, "structure": {"cell": {"a": 8.557, "c": 7.093}, "sites": [["Tl", "4a", 0, 0, 0.25], ["In", "4b", 0, 0.5, 0.25], ["Se", "8h", 0.1649, 0.6649, 0]], "relaxed_in": "RPBE", "starting_structure": "a measured one from the Crystallography Open Database", "before_relaxation": {"space_group": "I4/mcm", "cell": {"a": 8.064, "c": 6.833}, "sites": [["Tl", "4a", 0, 0, 0.25], ["In", "4b", 0, 0.5, 0.25], ["Se", "8h", 0.174, 0.674, 0]]}}, "values": {"volume_Å3_per_atom": 32.46, "density_g_per_cm3": 6.1, "formation_energy_eV_per_atom": -0.515, "band_gap_eV": 1.0, "least_direct_gap_eV": 1.0, "magnetic_order": "none"}, "measured": ["Measured at an unlisted temperature: a = 8.064 Å and c = 6.833 Å (Banys et al., Materials Letters 9, 269, 1990; COD 1537727). The relaxed volume is 16.9% larger. In the measured cell, the relaxed fractional coordinates put every atom within 0.11 Å of its measured place."], "notes_on_the_results": {"notes": ["Relaxed TlInSe₂: space group I4/mcm, 8 atoms in the primitive cell, 32.46 Å³ per atom, 6.10 g/cm³", "Neighbours: Tl has 2 Tl at 3.55 Å (180° apart). In has 4 Se at 2.67 Å [InSe₄ tetrahedron, angles 97 to 116°]. Se has 2 In at 2.67 Å (83° apart). The shortest In–In distance is 3.55 Å.", "The strongest bonds, judged by their lengths, form chains, and the shortest contact between those is Tl–Se at 3.65 Å.", "Formation energy: −0.515 eV per atom, from hcp Tl (space group P6_3/mmc), tetragonal In (space group I4/mmm) and trigonal Se (space group P3_121).", "Magnetism: no moments survive from a start with parallel spins.", "Band gap (RPBE): 1.00 eV, direct, at the zone-boundary point k = (1, 0, 0). Spin–orbit coupling, which is left out, may narrow or close this gap. In our tests on 202 insulators with thallium, pooled over methods from PBE and r²SCAN to hybrids and G₀W₀, it took 0.15 eV off the gap in the median, and up to 1.0. Here k is in the reciprocal axes of the conventional cell."]}, "run_times": {"this_calculation": ["RPBE single point (8 atoms, 45 k-points, spin-polarised): 11 s on 4 vCPUs (Intel Xeon).", "RPBE relaxation, 2 runs (8 atoms): 51 s (45 k-points, 9 steps) and 52 s (144 k-points, 4 steps) on 4 vCPUs.", "RPBE single point with band energies, 2 runs (8 atoms, 5×5×5 k-mesh): 7 s (bands at 3 k-points) and 15 s (bands at 59 k-points) on 4 vCPUs (Intel Xeon).", "Together these used 9.1 vCPU-minutes."]}}